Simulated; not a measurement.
{"formula": "C20H12N2O2", "space_group": "P-1", "property": "spin–orbit splittings at the band edges", "method": {"name": "r²SCAN with spin–orbit coupling", "program": "dft", "known_error": "In our tests on 11 semiconductors with no atom heavier than tellurium, r²SCAN's split-off energies were typically 5% under the measured ones (in Carrier and Wei, arXiv:cond-mat/0403409), while its gaps are usually too narrow, and its spin splittings have had only one test against measurement (Sakano et al., arXiv:1205.3005)."}, "notes": ["The bands, and so the gap, were made self-consistent with spin–orbit coupling, with no atom moved.", "The crystal has an inversion, which with time reversal keeps every level twofold, so no band's spins are split.", "Coordinates of k are in the reciprocal axes of the conventional cell."], "caution": "The crystal's structure or ground state is in some doubt; see the notes after the results.", "values": {"r²SCAN_gap_without_the_coupling_eV": 1.47, "r²SCAN_gap_with_the_coupling_eV": 1.47, "valence_top_at": "near k = (0.46, −0.5, 0.04)", "conduction_bottom_at": "zone-boundary point k = (0, 0.5, −0.5)", "valence_spin_splitting_meV": 0, "valence_spin_splitting_coefficient_α_eV_Å": 0, "conduction_spin_splitting_meV": 0, "conduction_spin_splitting_coefficient_α_eV_Å": 0}, "structure": {"cell": {"a": 3.734, "b": 6.387, "c": 14.621, "alpha": 101.7, "beta": 97.39, "gamma": 100.35}, "sites": [["C", "2i", 0.0203, 0.1747, 0.0773], ["C", "2i", 0.0382, 0.3565, 0.1579], ["C", "2i", 0.1355, 0.5363, 0.6839], ["C", "2i", 0.1241, 0.6999, 0.7631], ["C", "2i", 0.1367, 0.0428, 0.9192], ["C", "2i", 0.1525, 0.214, 0.9964], ["C", "2i", 0.2822, 0.5879, 0.6078], ["C", "2i", 0.2715, 0.9205, 0.7642], ["C", "2i", 0.4191, 0.8083, 0.6085], ["C", "2i", 0.4159, 0.9727, 0.6853], ["H", "2i", -0.0278, 0.6319, 0.3145], ["H", "2i", 0.2897, 0.4602, 0.5472], ["H", "2i", 0.2631, 0.381, 0.9939], ["H", "2i", 0.4082, 0.2375, 0.8423], ["H", "2i", 0.4734, 0.8569, 0.3123], ["H", "2i", 0.4655, 0.1503, 0.4516], ["O", "2i", 0.1823, 0.5483, 0.1582], ["N", "2i", 0.2716, 0.0826, 0.8404]], "relaxed_in": "r²SCAN+rVV10", "starting_structure": "a measured one from the Crystallography Open Database"}, "ground_state": {"method": "r²SCAN+rVV10", "program": "dft", "energy_above_hull_meV_per_atom": 168, "magnetic_order": "none"}, "notes_on_the_results": {"notes": ["Without the coupling, neither edge is a threefold level that lies clear of the other bands, so no split-off energy is given.", "The remaining notes are on the crystal's structure and ground state.", "In our tests on crystals of molecules, so narrow a gap in r²SCAN+rVV10 was typically 25 to 40% narrower than HSE06's, which may itself be too narrow."]}, "run_times": {"this_property": ["r²SCAN single point, 2 runs (36 atoms): 4 s (32 k-points) and 12 s (140 k-points) on 16 vCPUs (AMD EPYC).", "r²SCAN single point with band energies, 2 runs (36 atoms, 32 k-points): 11 s (bands at 73 k-points) and 15 s (bands at 150 k-points) on 16 vCPUs (AMD EPYC).", "r²SCAN+SOC single point with band energies (36 atoms, 32 k-points, with a search for the band edges over many further k-points): 14 s on 16 vCPUs (AMD EPYC).", "Together these used 15 vCPU-minutes."]}}